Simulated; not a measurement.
{"formula": "Ba4PtN", "space_group": "C2/m", "property": "orbital make-up of the electronic states", "method": {"name": "r²SCAN+rVV10, with Löwdin's projections of the states", "program": "our DFT code", "known_error": "In our tests on 61 crystals, our DFT code and VASP agreed within 0.05 eV on a centre and 1 point on a share nine times in ten, but another choice of orbitals often changes a share by 10 to 60% of itself, and typically moves a centre by 0.1 eV, or by 0.3 for an early metal's d and 0.7 for a metal's p."}, "notes": ["Our DFT code projects the states on free atoms' orbitals, made orthogonal by Löwdin's method, and our own script averages over energy, so counts and shares are approximate.", "A shell's centre is the mean energy of the middle 80% of its filled states, over all its element's atoms, and its marks are the means around their 10% and 90% points. Its count includes its share of the bonds, so a formally empty shell has one too.", "What a shell has below the lowest energy that is counted, as in the 2s bands of N, O and F, is left out, so its count can be short.", "Energies are from the Fermi level, and states are counted down to −12 eV, or −17 for Ba 5p. A shell may have gaps between its marks, so its centre is a mean and needn't be a level. Weight in a distant band can pull a mark far out, and the centre too.", "Densities of states are of both spins, and are converged to about 5%, except beside narrow peaks and in dips. Those at the Fermi level are averaged over about 0.1 eV, so beside a steep edge they take in its tail.", "The rest of the states lies in shells that aren't named, such as most elements' outer s, or in no orbital, as between the atoms. Most metals' empty p shells aren't projected on, so their neighbours' counts and shares take in part of that weight.", "The empty d shell of Ba is projected on for the shares, and not for the counts.", "The d shell of Ba is wide enough to take in part of the neighbours' states, so its weight at the Fermi level can be too high.", "These states are calculated without spin–orbit coupling, which would split Ba 5p and Pt 5d."], "caution": "The crystal's structure or ground state is in some doubt; see the notes after the results.", "structure": {"cell": {"a": 15.01, "b": 4.255, "c": 7.501, "beta": 99.29}, "sites": [["Ba", "4i", 0.1004, 0, 0.3804], ["Ba", "4i", 0.3907, 0, 0.1755], ["Pt", "2a", 0, 0, 0], ["N", "2d", 0, 0.5, 0.5]], "relaxed_in": "r²SCAN+rVV10", "starting_structure": "a calculated one from the Alexandria database"}, "values": {"filled_shells": {"Ba 5p": {"electrons_per_atom": 6.0, "centre_eV": -14.07, "lower_mark_eV": -14.7, "upper_mark_eV": -13.5}, "Pt 5d": {"electrons_per_atom": 9.5, "centre_eV": -3.29, "lower_mark_eV": -3.6, "upper_mark_eV": -3.0}, "N 2p": {"electrons_per_atom": 4.7, "centre_eV": -1.94, "lower_mark_eV": -2.2, "upper_mark_eV": -1.4}}, "states_at_the_fermi_level_per_eV_per_atom": 0.48, "mean_states_per_eV_per_atom_in_ranges_from_the_fermi_level": {"−1.5 to 0 eV": 0.33, "−0.3 to 0 eV": 0.38, "0 to 0.3 eV": 0.52, "0 to 1.5 eV": 1.02}, "shares_at_the_fermi_level_percent": {"Ba 5d": 65, "N 2p": 6, "Pt 5d": 1, "the rest": 28}, "states_at_the_fermi_level_per_eV_per_atom_of_its_element": {"Ba 5d": 0.47, "Pt 5d": 0.037, "N 2p": 0.16}}, "ground_state": {"method": "r²SCAN+rVV10", "program": "our DFT code", "energy_above_hull_meV_per_atom": null, "magnetic_order": "antiferromagnetic"}, "notes_on_the_results": {"notes": ["Within 1.5 eV of the Fermi level the density of states, per eV and atom and averaged over about 0.1 eV, is highest (1.51) at +1.20 eV. Within 1.5 eV of the Fermi level it is lowest (0.019) at −1.40 eV.", "The remaining notes are on the crystal's structure and ground state.", "The spin density's absolute value adds up to 0.95 μB per formula unit, and the moments within atomic spheres, without their signs, to 0.04. Before it's relaxed, this state lies 3.5 meV per atom below the one without spin, and 3.0 on a finer k-mesh. Another pattern of the spins is too close in energy to rank, so the pattern is in doubt, and with it the bands near the Fermi level. DFT often gives a metal weak moments that the real one lacks, so this one's may not be real.", "A further run with spin–orbit coupling ended with markedly other moments than the ground state's, which may or may not be the coupling's doing.", "The energy above the hull has no value, since the competing phases weren't searched for spins that no one atom holds, which could lower them too. The crystal's state without spin lies at least 57 meV per atom above the hull, by our list of measured and predicted phases in the same method, and perhaps much more."]}, "run_times": {"this_property": ["Our DFT code, r²SCAN+rVV10 single point with density of states, 4 runs (6 atoms, 405 k-points, 2,304-point k-mesh for the density of states, spin-polarised): 4.5 to 12 min each on 16 vCPUs (Intel Xeon), summing to 32 min.", "Of these, the runs added for the analysis of the shells (methods run: r²SCAN+rVV10) used 4.6 vCPU-hours.", "Of these, the runs added for the analysis of the Fermi level (methods run: r²SCAN+rVV10) used 4.0 vCPU-hours.", "A calculation may also rest on runs that weren't added for it."]}}